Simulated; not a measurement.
{"formula": "Y3AsO6", "space_group": "Cmc2_1", "property": "refractive index and optical absorption", "method": {"name": "r²SCAN by independent particles, moved to HSE06's gap, without excitons, local fields, phonons or spin–orbit coupling", "program": "dft", "known_error": "In our tests on 54 crystals with direct gaps over 1.2 eV, it missed the refractive index measured below the gap by 3% on average, while Abbe numbers were about a quarter too high, and absorption near the edge was often only half the measured."}, "notes": ["Coordinates of k are in the reciprocal axes of the conventional cell.", "The remaining notes are on the crystal's structure and ground state.", "The gap in r²SCAN is typically 20 to 30% too narrow, by our tests."], "values": {"refractive_index_at_long_wavelengths": 1.97, "electronic_permittivity": 3.89, "refractive_index_at_589_nm": 2.01, "refractive_index_at_589_nm_by_polarisation": {"along a": 2.02, "along b": 2.03, "along c": 1.99}, "birefringence_at_long_wavelengths": 0.045, "birefringence_at_589_nm": 0.048, "abbe_number": 32, "onset_of_direct_absorption_at_1_per_μm_eV": 4.31, "onset_above_band_gap_eV": 0.2, "onset_of_direct_absorption_at_10_per_μm_eV": 4.33, "direct_absorption_at_589_nm_per_μm": 0, "efficiency_of_an_ideal_solar_cell_0.5_μm_thick_by_direct_absorption_percent": 0.0}, "structure": {"cell": {"a": 8.775, "b": 11.015, "c": 5.864}, "sites": [["Y", "4a", 0, 0.0973, 0], ["Y", "8b", 0.1952, 0.3924, 0.0406], ["As", "4a", 0, 0.3243, 0.5922], ["O", "4a", 0, 0.279, 0.1281], ["O", "4a", 0, 0.4611, 0.7704], ["O", "8b", 0.1536, 0.2447, 0.7266], ["O", "8b", 0.1637, 0.0133, 0.2692]], "relaxed_in": "r²SCAN", "starting_structure": "a calculated one from the Alexandria database"}, "ground_state": {"method": "r²SCAN", "program": "dft", "energy_above_hull_meV_per_atom": 72, "magnetic_order": "none"}, "notes_on_the_results": {"notes": ["Every transition is moved up by 0.83 eV, which makes the least direct gap 4.31 eV, as in HSE06. The band gap in HSE06 is 4.11 eV, and without phonons nothing is absorbed between the two.", "The transition across r²SCAN's least direct gap, at a point near k = (0.03, 0.41, 0.33), is weak: its Kane energy 2|p|²/m is 0.03 eV, as a mean over polarisations (0.09 along a, 0.00 along b and 0.00 along c). The first transition at that point whose mean Kane energy is 1 eV or more lies 2.73 eV higher. But absorption is strong just above that gap, so the transition across the least direct gap doesn't describe the edge.", "Up to 11 eV, the mean ε₂, smoothed by 0.1 eV, has peaks of 1.0 at 4.4 eV, 1.6 at 5.0 eV and 6.2 at 9.8 eV.", "The onsets share the error of HSE06's gap. In our tests on crystals other than halides to which it gave 4 to 6 eV, HSE06 missed 14 measured band gaps by 0.4 eV on average, nearly always too narrow, and 28 edges of absorption by as much, either way."]}, "run_times": {"this_property": ["HSE06 single point with band energies (20 atoms, 36 k-points, bands at 6 k-points): 39 s on 16 vCPUs (AMD EPYC).", "r²SCAN single point with independent-particle optics (20 atoms, 75 k-points, 175 bands, k·p interpolation between the k-points): 1.8 min on 4 vCPUs (AMD EPYC).", "r²SCAN single point with independent-particle optics (20 atoms, 75 k-points, 1 k-point for the optics, 62 empty bands): 40 s on 4 vCPUs (AMD EPYC).", "Together these used 20 vCPU-minutes."]}}